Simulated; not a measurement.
{"title": "On fluorinated bixbyite In₂O₃(111), with 3.4 F per nm², one In atom takes 2 NH₃", "sort": "ligand addition", "process": "A model of a step in thermal atomic layer etching. Materials and reagents are varied systematically, so this pair needn't be a known or workable etch.", "surface": "fluorinated bixbyite In₂O₃(111), with 3.4 F per nm². The reacting atom is one of the top In atoms, chosen for its bonds to F. It starts with 3 O and 3 F as neighbours, of which no F is terminal.", "notation": "Each energy is that of its equation's right side less the left, so it's negative where energy is released. What isn't in square brackets is a gas.", "series": [{"series": "On fluorides and fluorinated surfaces, a metal atom takes 2 NH₃", "what_changes": "the surface", "here": "fluorinated bixbyite In₂O₃(111), with 3.4 F per nm²"}, {"series": "On fluorinated bixbyite In₂O₃(111), with 3.4 F per nm², one In atom takes 2 of a neutral base", "what_changes": "the ligand", "here": "NH₃"}, {"series": "On fluorinated bixbyite In₂O₃(111), with 3.4 F per nm², one In atom takes one NH₃ after another", "what_changes": "their number", "here": 2}], "method": {"slab": "The slab was cut from the bulk crystal, with 3 trilayers, of which the lowest is held. Some of the top layer's O were each exchanged for two F, at places that were sought with the learned potential PET-MAD and ranked in r²SCAN+rVV10. Its back has the same ending, which is held too. For this record DFT relaxed all but the 43 held atoms of the slab's 126 (In₄₈O₆₆F₁₂), in a periodic cell of 14.32 by 14.32 Å at 120° (1.78 nm²) that is 27.5 Å high.", "dft": "Plane-wave PAW DFT in our DFT code, with a cutoff of 570 eV (around which the plane waves fade out), a 2×2 mesh of k-points shifted from Γ by 0.5 and 0.5 of a step, Gaussian smearing of 0.02 eV and a dipole correction. Each gas is one molecule in a box, at the same cutoff. Structures were converged on r²SCAN+rVV10's own forces, to 0.03 eV/Å unless a doubt says otherwise, by our optimiser, in which a learned potential only chooses the next point. Each energy is then a single point with a search for lower electronic states, magnetic ones included. The values in HSE06-D3(BJ), rev-vdW-DF2, RPBE and ωB97M-V are such single points on r²SCAN+rVV10's structures, and not those methods' own minima or saddles. RPBE has no dispersion term, so can put a state that dispersion binds, as it does a large adsorbed molecule, far too high.", "search": "Each changed surface was searched with the potential PET-MAD-S 1.6, learned from r²SCAN without spin, with D3(BJ) added, in 144 to 624 relaxations from random starts, short hot dynamics, ligands placed anew and hops of anions. Only forms in which every ligand is whole and bonded to the reacting atom, and no other metal atom has moved by over 1.6 Å, were counted. Those counts include a deeper search, from new starts and with more moves of anions, for the surface with 2 NH₃ on its In atom and the surface without its In atom and 3 F. The vacancy was also searched without the limit on moves, which gained 0.1 eV at most. Molecules' shapes and spins were searched with the learned potential OrbMol-v2. DFT relaxed the lowest one or few of each, and its own lowest is given. A lower form may exist."}, "known_errors": ["This sort of step hasn't been checked against measurements on surfaces.", "A search with twice the effort and another seed led DFT to a form of one of the changed surfaces over 0.1 eV lower in 11 of 46 repeated cases (by up to 1.33 eV). Those repeats were made without any deeper search. On halides, slabs with 1.5 to 2.1 times the atoms changed 12 cases' energies by 0.076 eV on average (2.1% of their mean size), and by at most 0.22. VASP, on the same structures and where it found the same total moments, changed 26 cases' energies by 0.035 eV on average (1.3% of their mean size), and by at most 0.18. A finer k-mesh changed 24 cases' energies by 0.007 eV on average (0.2% of their mean size), and by at most 0.08.", "With two or more ligands on the atom, one search alone can miss a far lower form. ", "Molecules and crystals passed our check of the changes between like cases, against measured or tabulated enthalpies, which include the vibrations that these energies lack. r²SCAN+rVV10's mean errors, with their shares of the enthalpies' mean size, were 0.17 eV (5%) for 19 sublimations of halides, 0.10 eV (9%) for 13 gaseous dimers and adducts, 0.31 eV (33%) for 9 gas reactions that each exchange two to four F for Cl (half of it from InF₃ alone) and 0.33 eV (35%) for 4 reactions that form gaseous acetylacetonates. In the first two groups its values mostly lie above the enthalpies. On r²SCAN+rVV10's structures the four shares were 4, 8, 50 and 52% in HSE06-D3(BJ); 11, 10, 39 and 46% in rev-vdW-DF2; 43, 42, 41 and 53% in RPBE; 4, 5, 35 and 24% in ωB97M-V.", "Energies are electronic ones, extrapolated to no smearing, with no zero-point, thermal or entropy terms and no spin–orbit coupling. They hold for this slab and coverage, and the slab's size wasn't varied for this case.", "These are differences between minima. No barrier was calculated, nor any decomposition of the ligands, and each gas is the one written molecule, though some would condense or form larger ones."], "values": [{"quantity": "energy to take up the last ligand", "definition": "[the surface with 1 NH₃ on its In atom] + NH₃ → [the surface with 2 NH₃ on its In atom]", "eV": {"r²SCAN+rVV10": 1.21, "HSE06-D3(BJ)": 0.95, "rev-vdW-DF2": 0.87, "RPBE": 0.45, "ωB97M-V": 1.4}, "agreement": "The 4 methods with dispersion agree on the sign, and span 0.53 eV, or 44% of r²SCAN+rVV10's value. RPBE, without dispersion, has the same sign as r²SCAN+rVV10."}, {"quantity": "energy for the atom to leave with its ligands", "definition": "[the surface with 2 NH₃ on its In atom] → [the surface without its In atom and 3 F] + InF₃(NH₃)₂", "eV": {"r²SCAN+rVV10": 3.54, "HSE06-D3(BJ)": 3.41, "rev-vdW-DF2": 2.93, "RPBE": 1.64, "ωB97M-V": 3.47}, "agreement": "The 4 methods with dispersion agree on the sign, and span 0.61 eV, or 17% of r²SCAN+rVV10's value. RPBE, without dispersion, has the same sign as r²SCAN+rVV10."}, {"quantity": "energy for the atom to leave as its plain halide", "definition": "[the starting surface] → [the surface without its In atom and 3 F] + InF₃", "eV": {"r²SCAN+rVV10": 6.65, "HSE06-D3(BJ)": 6.17, "rev-vdW-DF2": 5.54, "RPBE": 3.88, "ωB97M-V": 6.68}, "agreement": "The 4 methods with dispersion agree on the sign, and span 1.14 eV, or 17% of r²SCAN+rVV10's value. RPBE, without dispersion, has the same sign as r²SCAN+rVV10."}, {"quantity": "energy of the whole removal from this site", "definition": "[the starting surface] + 2 NH₃ → [the surface without its In atom and 3 F] + InF₃(NH₃)₂", "eV": {"r²SCAN+rVV10": 3.89, "HSE06-D3(BJ)": 3.57, "rev-vdW-DF2": 3.09, "RPBE": 1.9, "ωB97M-V": 4.02}, "agreement": "The 4 methods with dispersion agree on the sign, and span 0.93 eV, or 24% of r²SCAN+rVV10's value. RPBE, without dispersion, has the same sign as r²SCAN+rVV10."}], "notes": ["In the search for the surface with 1 NH₃ on its In atom, the learned potential met a form 0.40 eV below its own lowest, in which a ligand was no longer bonded to the reacting atom, and which DFT didn't calculate. That form was passed over, so the state may be metastable.", "In the search for the surface with 2 NH₃ on its In atom, the learned potential met a form 2.11 eV below its own lowest, in which a ligand was no longer bonded to the reacting atom, and which DFT didn't calculate. That form was passed over, so the state may be metastable.", "With 2 NH₃, the In atom has moved 6.4 Å from its site, and is already partly removed.", "In r²SCAN+rVV10 the last NH₃'s uptake costs energy. Only forms that hold it on this In atom were counted, so that state may be a forced one, whose energy includes the cost of opening the site, or a lower form was missed. The bonds that tie the atom to the surface fall from 6 to 3."], "states": {"about": "All of these are r²SCAN+rVV10's, unless a key names another method. An atom's number is its place in the cell, and a bonded neighbour is any atom within about 1.3 times the sum of the covalent radii. A slab's gap and edges are those of the whole thin slab at its k-points, surface states and underside included, so they aren't the material's own. Those points omit Γ, so they can overstate even the slab's gap, and serve only to compare states. Where a molecule has no bound empty level, its LUMO is a state of its box. The dipole is the whole cell's, and is positive where its positive end is on top. Numbers differ from state to state. Positions are those of the reacting atom, its ligands and their bonded neighbours, or of the atoms around a vacancy, with the vacuum along +z.", "each": [{"state": "the starting surface", "formula": "In₄₈O₆₆F₁₂", "bonded_neighbours_Å": {"In102": "O85 2.11, O86 2.11, O84 2.11, F122 2.22, F123 2.22, F121 2.22"}, "bonds_that_tie_it_to_the_surface_Å": {"In102": [2.11, 2.11, 2.11, 2.22, 2.22, 2.22]}, "bader_charges_e": {"In102": 2.03}, "gap_eV": {"r²SCAN+rVV10": 1.99, "HSE06-D3(BJ)": 2.96}, "band_edges_from_the_vacuum_eV": {"r²SCAN+rVV10": {"highest_filled": -7.25, "lowest_empty": -5.26}, "HSE06-D3(BJ)": {"highest_filled": -7.94, "lowest_empty": -4.98}}, "dipole_e_Å": 0.04, "positions_Å": "O84 15.99 0.97 12.30; O85 14.33 -1.93 12.30; O86 12.65 0.96 12.30; In102 14.32 0.00 13.16; F121 14.38 1.89 14.32; F122 12.66 -0.89 14.32; F123 15.92 -0.99 14.32"}, {"state": "the surface with 1 NH₃ on its In atom", "formula": "In₄₈NH₃O₆₆F₁₂", "other_starts_relaxed_by_dft_lie_higher_by_eV": [0.0], "bonded_neighbours_Å": {"In102": "O84 2.11, O86 2.11, O85 2.11, N127 2.26, F123 2.46, F121 2.46, F122 2.47"}, "bonds_that_tie_it_to_the_surface_Å": {"In102": [2.11, 2.11, 2.11, 2.46, 2.46, 2.47]}, "ligands'_bonds_to_metal_atoms_Å": ["NH₃: N127–In102 2.26"], "rise_from_its_starting_place_Å": 0.2, "bader_charges_e": {"In102": 1.96, "N127": -1.07, "sum over the ligands": 0.18}, "gap_eV": {"r²SCAN+rVV10": 2.01, "HSE06-D3(BJ)": 2.97}, "dipole_e_Å": 0.6}, {"state": "the surface with 2 NH₃ on its In atom", "formula": "In₄₈N₂H₆O₆₆F₁₂", "other_starts_relaxed_by_dft_lie_higher_by_eV": [0.05, 0.34, 0.89, 0.94, 1.1, 1.22], "bonded_neighbours_Å": {"In102": "F121 1.97, F124 2.15, F123 2.16, O114 2.20, N127 2.26, N131 2.28"}, "bonds_that_tie_it_to_the_surface_Å": {"In102": [2.15, 2.16, 2.2]}, "ligands'_bonds_to_metal_atoms_Å": ["NH₃: N127–In102 2.26", "NH₃: N131–In102 2.28"], "rise_from_its_starting_place_Å": 2.8, "bader_charges_e": {"In102": 2.03, "N127": -1.19, "N131": -1.16, "sum over the ligands": 0.25}, "gap_eV": {"r²SCAN+rVV10": 1.77, "HSE06-D3(BJ)": 2.78}, "band_edges_from_the_vacuum_eV": {"r²SCAN+rVV10": {"highest_filled": -6.5, "lowest_empty": -4.73}, "HSE06-D3(BJ)": {"highest_filled": -7.23, "lowest_empty": -4.45}}, "dipole_e_Å": 0.55, "positions_Å": "In102 19.99 -1.10 15.96; O114 19.58 -0.74 13.83; F121 20.60 -1.56 17.78; F123 19.85 -3.09 15.13; F124 21.95 -0.58 15.24; N127 19.74 1.13 16.26; H128 19.70 1.43 17.23; H129 18.91 1.45 15.74; H130 20.54 1.57 15.81; N131 17.90 -1.53 16.74; H132 17.67 -0.97 17.55; H133 17.94 -2.49 17.04; H134 17.15 -1.44 16.04"}, {"state": "NH₃", "formula": "NH₃", "bader_charges_e": {"N1": -1.05}}, {"state": "the surface without its In atom and 3 F", "formula": "In₄₇O₆₆F₉", "other_starts_relaxed_by_dft_lie_higher_by_eV": [0.38, 0.4, 0.47], "bonded_neighbours_Å": {"O86": "In110 2.06, In61 2.08, In100 2.13", "O85": "In109 2.06, In59 2.08, In101 2.13", "O84": "In108 2.06, In60 2.08, In99 2.13", "F120": "In110 2.12, In101 2.21", "F121": "In109 2.12, In99 2.21", "In110": "O86 2.06, O92 2.15, O89 2.15, O117 2.16, F120 2.12", "In109": "O85 2.06, O91 2.15, O88 2.15, O119 2.16, F121 2.12", "In108": "O84 2.06, O90 2.15, O87 2.15, O118 2.16, F122 2.12"}, "gap_eV": {"r²SCAN+rVV10": 1.71, "HSE06-D3(BJ)": 2.71}, "dipole_e_Å": 0.43, "positions_Å": "O84 16.06 0.93 12.23; O85 14.26 -1.97 12.23; O86 12.65 1.04 12.23; In108 16.14 2.71 13.27; In109 15.75 -2.93 13.27; In110 11.07 0.22 13.27; F120 12.13 -1.15 14.48; F121 16.41 -1.32 14.48"}, {"state": "InF₃(NH₃)₂", "formula": "InN₂H₆F₃", "bonded_neighbours_Å": {"In1": "F4 1.99, F3 1.99, F2 1.99, N9 2.28, N5 2.28"}, "bader_charges_e": {"In1": 2.03, "F2": -0.77, "F3": -0.77, "F4": -0.77, "N5": -1.11, "N9": -1.11}, "homo_lumo_gap_eV": {"r²SCAN+rVV10": 6.47, "HSE06-D3(BJ)": 7.42}, "positions_Å": "In1 8.40 8.50 8.59; F2 9.17 7.30 7.21; F3 6.45 8.47 8.95; F4 9.57 9.73 9.61; N5 8.09 10.11 7.00; H6 7.10 10.34 6.93; H7 8.42 9.78 6.10; H8 8.60 10.95 7.26; N9 8.71 6.88 10.17; H10 7.82 6.63 10.58; H11 9.32 7.23 10.90; H12 9.13 6.07 9.75"}, {"state": "InF₃", "formula": "InF₃", "bonded_neighbours_Å": {"In1": "F4 1.92, F3 1.92, F2 1.92"}, "bader_charges_e": {"In1": 2.05, "F4": -0.68}}]}, "run_times": ["r²SCAN+rVV10 relaxation in our DFT code, with the learned potential PET-MAD choosing the steps, 18 runs (122 to 134 atoms): 87 to 991 s each on 16 vCPUs (AMD EPYC, Intel Xeon).", "r²SCAN+rVV10 single point in our DFT code, with a search for lower electronic states, 18 runs (122 to 134 atoms): 194 to 842 s each on 16 vCPUs (AMD EPYC, Intel Xeon).", "search for low forms with the learned potential PET-MAD and D3(BJ), 7 runs (122 to 134 atoms): 874 to 4,555 s each on 16 vCPUs (AMD EPYC, Intel Xeon).", "search for low forms with the learned potential PET-MAD and D3(BJ) (126 atoms): 1,986 s on 32 vCPUs (AMD EPYC).", "rev-vdW-DF2 single point in our DFT code, with a search for lower electronic states, 5 runs (122 to 134 atoms): 163 to 548 s each on 16 vCPUs (AMD EPYC, Intel Xeon).", "RPBE single point in our DFT code, with a search for lower electronic states, 5 runs (122 to 134 atoms): 143 to 338 s each on 16 vCPUs (AMD EPYC, Intel Xeon).", "HSE06-D3(BJ) single point in our DFT code, with a search for lower electronic states, 2 runs (122 to 126 atoms): 30 to 31 s each on one H200.", "ωB97M-V single point in our DFT code, with a search for lower electronic states, 2 runs (122 to 126 atoms): 99 to 112 s each on one H200.", "HSE06-D3(BJ) single point in our DFT code, with a search for lower electronic states, 2 runs (130 to 134 atoms): 1,515 to 2,659 s each on 32 vCPUs (AMD EPYC 9755, Intel Xeon).", "ωB97M-V single point in our DFT code, with a search for lower electronic states, 2 runs (130 to 134 atoms): 3,860 to 11,100 s each on 32 vCPUs (Intel Xeon).", "search for a molecule's low forms with the learned potential OrbMol-v2, 3 runs (4 to 12 atoms): 17 to 20 s each on 8 vCPUs (AMD EPYC).", "r²SCAN+rVV10 relaxation of a molecule in our DFT code, with the learned potential OrbMol-v2 choosing the steps, 3 runs (4 to 12 atoms): 15 to 36 s each on 16 vCPUs (AMD EPYC, Intel Xeon).", "r²SCAN+rVV10 single point of a molecule in our DFT code, with a search for lower electronic states, 3 runs (4 to 12 atoms): 34 to 58 s each on 8 vCPUs (AMD EPYC, Intel Xeon).", "rev-vdW-DF2 single point of a molecule in our DFT code, with a search for lower electronic states, 3 runs (4 to 12 atoms): 21 to 105 s each on 8 vCPUs (AMD EPYC, Intel Xeon).", "RPBE single point of a molecule in our DFT code, with a search for lower electronic states, 3 runs (4 to 12 atoms): 11 to 17 s each on 8 vCPUs (AMD EPYC, Intel Xeon).", "HSE06-D3(BJ) single point of a molecule in our DFT code, with a search for lower electronic states, 2 runs (4 atoms): 23 s each on 8 vCPUs (AMD EPYC).", "ωB97M-V single point of a molecule in our DFT code, with a search for lower electronic states, 2 runs (4 atoms): 58 to 68 s each on 8 vCPUs (AMD EPYC).", "HSE06-D3(BJ) single point in our DFT code, with a search for lower electronic states (122 atoms): 34 s on one H100.", "ωB97M-V single point in our DFT code, with a search for lower electronic states (122 atoms): 114 s on one H100.", "HSE06-D3(BJ) single point of a molecule in our DFT code, with a search for lower electronic states (12 atoms): 70 s on 16 vCPUs (Intel Xeon).", "ωB97M-V single point of a molecule in our DFT code, with a search for lower electronic states (12 atoms): 249 s on 16 vCPUs (Intel Xeon)."]}